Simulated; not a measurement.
{"formula": "KHgBr2Cl", "space_group": "P2_1/m", "property": "effective masses", "method": {"name": "r²SCAN+rVV10 without spin–orbit coupling or phonons, as the bare bands' conductivity masses, averaged over each edge's carriers at 300 K", "program": "The DFT code and BoltzTraP2 26.3.1", "known_error": "In our tests against HSE06 with spin–orbit coupling, r²SCAN's mean masses were 8% off for the electrons of 12 semiconductors and 13% off for the holes of nine, which were mostly too light."}, "notes": ["The layers lie in the ab plane.", "A carrier's mass is the harmonic mean over directions.", "The distance to the next band is the least at one k-point, among the states within 0.1 eV of the edge.", "Spin–orbit coupling on its heavy atoms can change the masses markedly.", "Coordinates of k are in the reciprocal axes of the conventional cell.", "The remaining notes are on the crystal's structure and ground state.", "The gap of a halide in r²SCAN+rVV10 is typically 25 to 35% too narrow, by our tests."], "structure": {"cell": {"a": 8.171, "b": 4.473, "c": 8.861, "beta": 103.49}, "sites": [["K", "2e", 0.2183, 0.25, 0.3165], ["Hg", "2e", 0.3382, 0.25, 0.8064], ["Br", "2e", 0.6533, 0.25, 0.9108], ["Br", "2e", 0.6614, 0.25, 0.4051], ["Cl", "2e", 0.0449, 0.25, 0.8045]], "relaxed_in": "r²SCAN+rVV10", "starting_structure": "a calculated one from the Alexandria database"}, "values": {"electron_mass_mₑ": 0.45, "electron_masses_by_direction_mₑ": {"at 5° from a": 0.3, "along b": 0.55, "at 5° from the normal to the ab plane": 0.65}, "electron_mass_within_layers_mₑ": 0.39, "electron_density_of_states_mass_mₑ": 0.46, "effective_density_of_conduction_states_at_300_K_per_cm3": 7.8e+18, "conduction_bottom_at": "Γ", "distance_to_the_next_conduction_band_eV": 0.54, "hole_mass_mₑ": 2.4, "hole_masses_by_direction_mₑ": {"along b": 2.0, "at 12° from the normal to the ab plane": 2.0, "at 12° from a": 3.5}, "hole_mass_within_layers_mₑ": 2.5, "hole_density_of_states_mass_mₑ": 2.4, "effective_density_of_valence_states_at_300_K_per_cm3": 9.4e+19, "valence_top_at": "zone-boundary point k = (0.5, 0, −0.5)", "distance_to_the_next_valence_band_eV": 0.09}, "ground_state": {"method": "r²SCAN+rVV10", "program": "dft", "energy_above_hull_meV_per_atom": 17, "magnetic_order": "none"}, "run_times": {"this_property": ["r²SCAN+rVV10 single point with band energies, 6 runs (10 atoms, 32 k-points): from 8 s (bands at 52 k-points) to 15 s (bands at 320 k-points) on 16 vCPUs, summing to 59 s.", "BoltzTraP2, band interpolation and Boltzmann transport (10 atoms, 6 bands, 643 irreducible k-points): 21 s on 4 vCPUs (AMD EPYC).", "Together these used 17 vCPU-minutes."]}}